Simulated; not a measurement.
{"formula": "ScBO3", "space_group": "R-3c", "property": "electric field gradients and quadrupole couplings", "method": {"name": "r²SCAN", "program": "dft", "known_error": "In our tests on 74 crystals, 83 quadrupole couplings of various elements lay typically 10% from the measured ones, and within 25% four times in five, though small ones can be far off."}, "notes": ["The gradients are for atoms at rest. Vzz is the tensor's principal value of largest size. A coupling is the size of eQVzz/h, for the isotope's tabulated quadrupole moment Q (Stone, IAEA, INDC(NDS)-0833, 2021).", "The remaining notes are on the crystal's structure and ground state.", "The gap in r²SCAN is typically 20 to 30% too narrow, by our tests."], "caution": "Some of these results are doubtful; see the notes after them.", "values": {"sites": {"Sc": {"Vzz_1e21_V_per_m2": -1.9, "asymmetry": 0.0, "isotope": "45Sc", "quadrupole_coupling_size_MHz": 10.1, "highest_NQR_line_MHz": 2.17}, "B": {"Vzz_1e21_V_per_m2": 2.77, "asymmetry": 0.0, "Vzz_axis": "along c", "isotope": "11B", "quadrupole_coupling_size_MHz": 2.72, "highest_NQR_line_MHz": 1.36}, "O": {"Vzz_1e21_V_per_m2": -5.71, "asymmetry": 0.89, "isotope": "17O", "quadrupole_coupling_size_MHz": 3.53, "highest_NQR_line_MHz": 0.953}}}, "structure": {"cell": {"a": 4.763, "c": 15.301}, "sites": [["Sc", "6b", 0, 0, 0], ["B", "6a", 0, 0, 0.25], ["O", "18e", 0.2893, 0, 0.25]], "relaxed_in": "r²SCAN", "starting_structure": "a measured one from the Crystallography Open Database"}, "ground_state": {"method": "r²SCAN", "program": "dft", "energy_above_hull_meV_per_atom": 0, "magnetic_order": "none"}, "notes_on_the_results": {"notes": ["By Löwdin's projections, B's p orbital along the axis of Vzz holds 0.51 electrons, and the two across it 0.64 each on average. These counts move charge from anions to cations, so they compare only between sites with like neighbours, and to about 0.03 electron. So small an imbalance says little about the gradient.", "Where the asymmetry is near 1, Vzz's sign and axis say little."]}, "run_times": {"this_property": ["r²SCAN single point with electric field gradients (10 atoms, 432 k-points): 6 s on 4 vCPUs (AMD EPYC).", "r²SCAN single point (10 atoms, 432 k-points): 9 s on 4 vCPUs (Intel Xeon).", "Together these used 60 vCPU-seconds."]}}